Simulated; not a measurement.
{"formula": "InRhI6", "space_group": "C2", "property": "relaxed structure and formation energy", "method": {"name": "r²SCAN+rVV10", "program": "our DFT code", "known_error": "On layered crystals in our tests, it missed measured formation enthalpies by 0.08 eV per atom and volumes by 1.9% on average. Its competing phases and elements may have used any of our builds. Put on one zero, their energies agreed within 0.13 meV per atom in nine of ten, but about one magnetic run in fifty ended in another state."}, "notes": ["A learned potential took the relaxation's first steps, and DFT finished it. No distortion of lower symmetry was looked for, except any that an order of spins or orbitals brings, so the crystal may be unstable against one.", "The values with spin–orbit coupling rest on a further run, with no atom moved. All the others leave it out. In our tests on six compounds, our DFT code and VASP differed by 0.01 eV per atom on average in the coupling's effect on the formation energy.", "The hull is built from a list of measured and predicted phases of these elements, in the same method. Most of those were relaxed by a learned potential and then loosely by DFT, which in a few left the potential's cell as it was.", "In our tests the cohesive energies of 22 transition metals missed by 0.4 eV per atom on average, and a compound carries its elements' errors in proportion.", "A label such as I1 counts that element's sites, in the structure's order.", "Through its 6 I, In shares edges with 3 Rh. Through its 6 I, Rh shares edges with 3 In.", "The formation energy is relative to fcc In, fcc Rh and solid I₂.", "Our list of phases has no other structure of this formula, so none was compared.", "In our tests on compounds of Rh, Ir, Pd, Pt or Au with oxygen or a halogen, the gap in r²SCAN+rVV10 was typically 30 to 50% narrower than HSE06's, which may itself be too wide.", "With spin–orbit coupling a gap in r²SCAN+rVV10 is usually too narrow, so it needn't be nearer the real one than the gap without."], "structure": {"cell": {"a": 7.084, "b": 12.219, "c": 7.026, "beta": 108.83}, "sites": [["In", "2a", 0, 0, 0], ["Rh", "2a", 0, 0.6662, 0], ["I", "4c", 0.2258, 0.8206, 0.2411], ["I", "4c", 0.2311, 0.5132, 0.239], ["I", "4c", 0.2319, 0.6653, 0.7647]], "relaxed_in": "r²SCAN+rVV10", "before_relaxation": {"source": "a guess, made by putting other elements into another crystal's structure, and relaxing or resizing it with learned potentials", "space_group": "C2", "cell": {"a": 7.122, "b": 12.309, "c": 7.325, "beta": 108.08}, "sites": [["In", "2a", 0, 0, 0], ["Rh", "2a", 0, 0.6658, 0], ["I", "4c", 0.222, 0.8204, 0.2288], ["I", "4c", 0.2308, 0.5151, 0.2299], ["I", "4c", 0.2316, 0.663, 0.7703]]}}, "values": {"formation_energy_eV_per_atom": -0.482, "energy_above_hull_meV_per_atom": 3, "cohesive_energy_eV_per_atom": 2.63, "band_gap_eV": 1.39, "gap_is_direct": false, "least_direct_gap_eV": 1.57, "density_g_per_cm3": 5.65, "volume_Å3_per_atom": 35.98, "magnetic_order": "none", "formation_energy_with_spin_orbit_eV_per_atom": -0.471, "band_gap_with_spin_orbit_eV": 1.25, "least_direct_gap_with_spin_orbit_eV": 1.45, "dimensions_of_bonding": 2, "is_polar": true, "nearest_neighbours_Å": {"Rh–I": 2.68, "In–I": 2.9}, "neighbours": {"In": "6 I (2 at 2.90, 2 at 2.91 and 2 at 2.92 Å) [InI₆ octahedron, angles 82 to 94°]", "Rh": "6 I (2 at 2.68 and 4 at 2.69 Å) [RhI₆ octahedron]", "I1": "1 Rh at 2.69 Å and 1 In at 2.91 Å (Rh–I–In 93°)", "I2": "1 Rh at 2.69 Å and 1 In at 2.92 Å (Rh–I–In 93°)", "I3": "1 Rh at 2.68 Å and 1 In at 2.90 Å (Rh–I–In 94°)"}, "lowest_mixture_of_other_formulas": [{"formula": "InI3", "space_group": "C2/m", "share_of_atoms": 0.5, "formation_energy_eV_per_atom": -0.614, "structure_is_by_analogy": true}, {"formula": "RhI3", "space_group": "C2/m", "share_of_atoms": 0.5, "formation_energy_eV_per_atom": -0.356, "structure_is_from": "the Materials Project"}], "energy_above_that_mixture_meV_per_atom": 3}, "notes_on_the_results": {"notes": ["The strongest bonds, judged by their lengths, form layers, and the shortest contact between those is I–I at 4.09 Å.", "The relaxed crystal is itself among the listed phases, one built by analogy with a form of InIrI₆.", "No moments survive from a start with parallel spins.", "The band gap is indirect, from the zone-boundary point k = (0, 1, 0) to the zone-boundary point k = (0.5, 0.5, 0). The least direct gap lies at the zone-boundary point k = (0.5, 0.5, 0). Here k is in the reciprocal axes of the conventional cell."]}, "run_times": {"relaxation_and_ground_state": ["The learned potential PET-MAD, first guess at the structure, which DFT may not use (8 atoms): 8 s on 4 vCPUs (AMD EPYC).", "Our DFT code, r²SCAN+rVV10 single point, 2 runs (8 atoms): 10 s (3×3×3 k-mesh) and 23 s (32 k-points, spin-polarised) on 4 vCPUs (Intel Xeon).", "Our DFT code, r²SCAN+rVV10 relaxation (8 atoms, 32 k-points, 7 steps): 42 s on 4 vCPUs (Intel Xeon).", "Our DFT code, r²SCAN+rVV10 relaxation (8 atoms, 135 k-points, 2 steps): 20 s on 16 vCPUs (Intel Xeon).", "Our DFT code, r²SCAN+rVV10 single point with band energies (8 atoms, 36 k-points, bands at 66 k-points): 12 s on 16 vCPUs (Intel Xeon).", "Our DFT code, r²SCAN+rVV10 single point with band energies (8 atoms, 36 k-points, bands at 47 k-points): 29 s on 4 vCPUs (Intel Xeon).", "Our DFT code, r²SCAN+rVV10+SOC single point with band energies, 2 runs (8 atoms, 3×3×3 k-mesh): 18 s (with a search for the band edges over many further k-points) and 21 s (bands at 10 k-points) on 16 vCPUs (Intel Xeon).", "Together these used 26 vCPU-minutes."]}}